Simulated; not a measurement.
{"formula": "CsGeI2Br", "space_group": "Cm", "property": "band gap", "method": {"name": "HSE06, without phonons or spin–orbit coupling, but for the values that name the coupling", "program": "dft", "known_error": "In our tests on 31 oxides and halides of Zn, Cd, Ga, In, Ge, Sn or Sb, HSE06's gap was nearly always narrower than the measured one, by 0.55 eV on average."}, "notes": ["The change that spin–orbit coupling makes to the gap is from HSE06 made self-consistent with it.", "If this is a halide perovskite, its gap with the coupling is far too narrow: in our tests by 0.5 eV with germanium, and in static cubic cells by 1.1 to 2.1 with tin and 1.5 with lead.", "Coordinates of k are in the reciprocal axes of the conventional cell."], "values": {"band_gap_eV": 1.12, "gap_type": "direct", "valence_top_at": "zone-boundary point k = (1, 0, −0.5)", "conduction_bottom_at": "zone-boundary point k = (1, 0, −0.5)", "least_direct_gap_eV": 1.12, "band_gap_with_spin_orbit_eV": 1.03, "least_direct_gap_with_spin_orbit_eV": 1.03}, "structure": {"cell": {"a": 8.446, "b": 8.316, "c": 5.646, "beta": 91.41}, "sites": [["Cs", "2a", 0, 0, 0], ["Ge", "2a", 0.4758, 0, 0.5437], ["I", "4b", 0.2534, 0.2488, 0.4981], ["Br", "2a", 0.4957, 0, 0.9856]], "relaxed_in": "r²SCAN+rVV10", "starting_structure": "a calculated one, made by putting other elements into a structure from the Materials Project or the Crystallography Open Database and relaxing it with the learned potential PET-OMat"}, "ground_state": {"method": "r²SCAN+rVV10", "program": "dft", "energy_above_hull_meV_per_atom": 4, "band_gap_eV": 0.84, "band_gap_with_spin_orbit_eV": 0.76, "magnetic_order": "none"}, "run_times": {"this_property": ["HSE06 single point with band energies (5 atoms, 80 k-points, bands at 2 k-points): 12 s on 16 vCPUs (AMD EPYC).", "HSE06 single point (5 atoms, 16 k-points): 4 s on 16 vCPUs (AMD EPYC).", "HSE06+SOC single point (5 atoms, 16 k-points): 50 s on 16 vCPUs (Intel Xeon).", "Together these used 18 vCPU-minutes."]}}